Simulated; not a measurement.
{"formula": "SrSeO3", "space_group": "Pnma", "property": "band gap under pressure", "method": {"name": "r²SCAN, from cells of slightly less and more volume with the shape and atoms relaxed, at 0 K", "program": "dft", "known_error": "In our tests of r²SCAN on nine mostly stiff crystals without moments, the gap's dE/d ln V was on average 1.0 eV from the measured one and its dE/dP 7 meV per GPa, though a soft crystal's error per GPa can be many times that."}, "notes": ["The remaining notes are on the crystal's structure and ground state.", "The gap in r²SCAN is typically 20 to 30% too narrow, by our tests."], "caution": "Some of these results are doubtful; see the notes after them.", "structure": {"cell": {"a": 12.519, "b": 5.475, "c": 4.467}, "sites": [["Sr", "4c", 0.1498, 0.25, 0.0279], ["Se", "4c", 0.421, 0.25, 0.9983], ["O", "4c", 0.4452, 0.25, 0.6241], ["O", "8d", 0.1647, 0.5103, 0.5331]], "relaxed_in": "r²SCAN", "starting_structure": "a calculated one from the Materials Project"}, "values": {"gap_slope_with_pressure_meV_per_GPa": -7.0, "gap_slope_with_log_volume_eV": 0.39, "least_direct_gap_slope_with_log_volume_eV": 0.61, "hydrostatic_bulk_modulus_GPa": 55.4}, "ground_state": {"method": "r²SCAN", "program": "dft", "energy_above_hull_meV_per_atom": 0, "band_gap_eV": 4.4, "magnetic_order": "none"}, "notes_on_the_results": {"notes": ["With 2% less and more volume (steps of 0.02 in ln V), and the shape and atoms relaxed, the pressure changes by +1.17 and −1.05 GPa, which is a bulk modulus of 55.4 GPa. Each 1% of volume changes a by 0.44%, b by 0.33% and c by 0.23%.", "The r²SCAN gap changes by −8 meV when squeezed and by +8 meV when stretched, so dE/d ln V is 0.39 eV and dE/dP is −7.0 meV per GPa.", "The least direct gap changes by −12 meV when squeezed and by +12 meV when stretched, so its dE/d ln V is 0.61 eV and its dE/dP is −11.0 meV per GPa.", "A slope of under 1 eV in the volume is within the method's error, so even its sign is unsure."]}, "run_times": {"this_property": ["r²SCAN relaxation in a fixed cell, 6 runs (20 atoms, 120 k-points): from 13 s (3 steps) to 27 s (5 steps) on 16 vCPUs (AMD EPYC), summing to 1.9 min.", "r²SCAN single point with band energies, 3 runs (20 atoms, 40 k-points, bands at 26 k-points): 24 to 25 s each on 4 vCPUs (AMD EPYC), summing to 73 s.", "Together these used 36 vCPU-minutes."]}}